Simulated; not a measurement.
{"formula": "Ti2Pd3Zn", "space_group": "P4mm", "property": "electric field gradients and quadrupole couplings", "method": {"name": "r²SCAN", "program": "our DFT code", "known_error": "In our tests on 74 crystals, 83 quadrupole couplings of various elements lay typically 10% from the measured ones, and within 25% four times in five, though small ones can be far off."}, "notes": ["The gradients are for atoms at rest. Vzz is the tensor's principal value of largest size. A coupling is the size of eQVzz/h, for the isotope's tabulated quadrupole moment Q (Stone, IAEA, INDC(NDS)-0833, 2021). A site's number counts its element's sites in the structure's order."], "caution": "Some of these results are doubtful; see the notes after them.", "values": {"sites": {"Ti1": {"Vzz_1e21_V_per_m2": -0.59, "asymmetry": 0.0, "isotope": "49Ti", "quadrupole_coupling_size_MHz": 3.49, "highest_NQR_line_MHz": 0.749}, "Ti2": {"Vzz_1e21_V_per_m2": 1.16, "asymmetry": 0.0, "isotope": "49Ti", "quadrupole_coupling_size_MHz": 6.94, "highest_NQR_line_MHz": 1.49}, "Pd1": {"Vzz_1e21_V_per_m2": -8.2, "asymmetry": 0.0, "isotope": "105Pd", "quadrupole_coupling_size_MHz": 131, "highest_NQR_line_MHz": 39.3}, "Pd2": {"Vzz_1e21_V_per_m2": -2.16, "asymmetry": 0.0, "isotope": "105Pd", "quadrupole_coupling_size_MHz": 34.5, "highest_NQR_line_MHz": 10.4}, "Pd3": {"Vzz_1e21_V_per_m2": -8.13, "asymmetry": 0.0, "isotope": "105Pd", "quadrupole_coupling_size_MHz": 130, "highest_NQR_line_MHz": 38.9}, "Zn": {"Vzz_1e21_V_per_m2": -2.21, "asymmetry": 0.0, "Vzz_axis": "along c (along its bonds to Pd and Ti)", "isotope": "67Zn", "quadrupole_coupling_size_MHz": 6.51, "highest_NQR_line_MHz": 1.95}}}, "structure": {"cell": {"a": 3.289, "c": 8.36}, "sites": [["Ti", "1a", 0, 0, 0], ["Ti", "1b", 0.5, 0.5, 0.4851], ["Pd", "1a", 0, 0, 0.3344], ["Pd", "1a", 0, 0, 0.6689], ["Pd", "1b", 0.5, 0.5, 0.1406], ["Zn", "1b", 0.5, 0.5, 0.8198]], "relaxed_in": "r²SCAN", "starting_structure": "a guess, made by putting other elements into another crystal's structure, and relaxing or resizing it with learned potentials"}, "ground_state": {"method": "r²SCAN", "program": "our DFT code", "energy_above_hull_meV_per_atom": 0, "magnetic_order": "none"}, "notes_on_the_results": {"notes": ["The gradient at Pd1, Pd2 and Pd3 is what is left of large parts that cancel. In our repeats of gradients over 0.3 × 10²¹ V/m² that passed our other checks, our DFT code's and VASP's sizes differed by over a quarter at 3 of 36 sites of Pd and 12 of 55 of Pt.", "At Ti1, Ti2, Pd1, Pd2 and Pd3, a coarser mesh of k-points may change the gradient by up to a quarter, or by 0.04 × 10²¹ V/m² where it is small."]}, "run_times": {"this_property": ["Our DFT code, r²SCAN single point with electric field gradients (6 atoms, 4,332 k-points): 20 s on 16 vCPUs (AMD EPYC).", "Our DFT code, r²SCAN single point with electric field gradients (6 atoms, 1,960 k-points): 34 s on 4 vCPUs (AMD EPYC).", "Together these used 7.6 vCPU-minutes."]}}